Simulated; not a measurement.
{"formula": "La2Mg", "space_group": "I4/mmm", "property": "relaxed structure and formation energy", "method": {"name": "r²SCAN", "program": "dft", "known_error": "On alloys and other crystals with few anions or none in our tests, it missed measured formation enthalpies by 0.05 eV per atom and volumes by 1.5% on average. Its competing phases and elements may have used any of our builds. Put on one zero, their energies agreed within 0.13 meV per atom in nine of ten, but about one magnetic run in fifty ended in another state."}, "notes": ["A learned potential took the relaxation's first steps, and DFT finished it. No distortion of lower symmetry was looked for, except any that an order of spins or orbitals brings, so the crystal may be unstable against one.", "The hull is built from a list of measured and predicted phases of these elements, in the same method. Most of those were relaxed by a learned potential and then loosely by DFT, which in a few left the potential's cell as it was.", "The states at the Fermi level are averaged over about 0.1 eV.", "The formation energy is relative to double hcp La and hcp Mg.", "r²SCAN can give a metal moments that are too large, or that the real one lacks, and can choose the wrong order."], "caution": "Some of these results are doubtful; see the notes after them.", "structure": {"cell": {"a": 3.983, "c": 12.831}, "sites": [["La", "4e", 0, 0, 0.3467], ["Mg", "2a", 0, 0, 0]], "relaxed_in": "r²SCAN", "before_relaxation": {"source": "a calculated one from the Alexandria database", "space_group": "I4/mmm", "cell": {"a": 3.947, "c": 12.856}, "sites": [["La", "4e", 0, 0, 0.3457], ["Mg", "2a", 0, 0, 0]]}}, "values": {"formation_energy_eV_per_atom": -0.085, "energy_above_hull_meV_per_atom": 7, "cohesive_energy_eV_per_atom": 3.28, "band_gap_eV": 0.0, "states_at_fermi_level_per_eV_per_atom": 0.69, "unenhanced_sommerfeld_coefficient_mJ_per_K2_per_mol_of_atoms": 1.62, "density_g_per_cm3": 4.93, "volume_Å3_per_atom": 33.93, "magnetic_order": "ferromagnetic", "kind_of_order_is_decided_in_this_method": false, "net_moment_μB_per_formula_unit": 0.78, "dimensions_of_bonding": 3, "is_polar": false, "nearest_neighbours_Å": {"La–Mg": 3.44}, "neighbours": {"La": "4 Mg at 3.44 Å and 9 La (4 at 3.75, 1 at 3.93 and 4 at 3.98 Å)", "Mg": "8 La at 3.44 Å [cube]"}, "shortest_distances_of_other_pairs_Å": {"Mg–Mg": 3.98}, "lowest_mixture_of_other_formulas": [{"formula": "La4Mg", "space_group": "I4/mmm", "share_of_atoms": 0.556, "formation_energy_eV_per_atom": -0.065, "structure_is_from": "the Materials Project"}, {"formula": "LaMg", "space_group": "Pm-3m", "share_of_atoms": 0.444, "formation_energy_eV_per_atom": -0.125, "structure_is_from": "the Materials Project"}], "energy_above_that_mixture_meV_per_atom": 7}, "notes_on_the_results": {"notes": ["A rougher run with slight opposed spins ended close enough in energy to parallel spins that those may not be the lowest, so the kind of order isn't decided.", "Learned potentials relaxed some other structures of this formula and put them higher, and DFT didn't calculate them, so one may still be lower."]}, "run_times": {"relaxation_and_ground_state": ["The learned potential PET-MAD, first guess at the structure, which DFT may not use (3 atoms): 12 s on 4 vCPUs (AMD EPYC).", "r²SCAN single point, 10 runs: from 5 s (3 atoms, 400 k-points, light settings) to 19 s (3 atoms, 400 k-points, spin-polarised, light settings) on 4 vCPUs (AMD EPYC), summing to 98 s.", "r²SCAN single point, 4 runs (spin-polarised): from 11 s (6 atoms, 288 k-points, light settings) to 18 s (6 atoms, 1,152 k-points) on 16 vCPUs (AMD EPYC), summing to 55 s.", "r²SCAN relaxation (3 atoms, 400 k-points, spin-polarised, 6 steps): 20 s on 4 vCPUs (AMD EPYC).", "r²SCAN relaxation, 2 runs (spin-polarised): 10 s (6 atoms, 196 k-points, 5 steps) and 17 s (3 atoms, 2,304 k-points, 4 steps) on 16 vCPUs (AMD EPYC).", "r²SCAN single point with band energies (3 atoms, 2,304 k-points, bands at 210 k-points, spin-polarised): 9 s on 16 vCPUs (AMD EPYC).", "Together these used 33 vCPU-minutes."]}}